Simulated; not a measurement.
{"formula": "CaBiO3", "space_group": "C2/c", "property": "refractive index and optical absorption", "method": {"name": "r²SCAN by independent particles, moved to HSE06's gap, without excitons, local fields, phonons or spin–orbit coupling", "program": "dft", "known_error": "In our tests on 54 crystals with direct gaps over 1.2 eV, it missed the refractive index measured below the gap by 3% on average, while Abbe numbers were about a quarter too high, and absorption near the edge was often only half the measured."}, "notes": ["If p, d or f levels of Bi form a band edge, spin–orbit coupling mixes them, which can brighten a weak or forbidden transition, though not one that parity forbids.", "The onsets share the error of HSE06's gap. In our tests on 150 semiconductors to which it gave 1 to 4 eV, HSE06 missed the measured gap by 0.3 eV on average, and was up to about 1 eV too narrow in ionic ones.", "Coordinates of k are in the reciprocal axes of the conventional cell.", "The remaining notes are on the crystal's structure and ground state.", "The gap in r²SCAN is typically 20 to 30% too narrow, by our tests."], "caution": "Some of these results are doubtful; see the notes after them.", "structure": {"cell": {"a": 10.481, "b": 5.914, "c": 10.019, "beta": 110.29}, "sites": [["Ca", "8f", 0.1439, 0.1821, 0.6238], ["Bi", "4c", 0.25, 0.25, 0], ["Bi", "4e", 0, 0.2913, 0.25], ["O", "8f", 0.0695, 0.2267, 0.0521], ["O", "8f", 0.1572, 0.4344, 0.8097], ["O", "8f", 0.1883, 0.057, 0.3906]], "relaxed_in": "r²SCAN", "starting_structure": "a calculated one from the Alexandria database"}, "values": {"refractive_index_at_long_wavelengths": 2.38, "electronic_permittivity": 5.64, "refractive_index_at_589_nm": 2.94, "refractive_index_at_589_nm_by_polarisation": {"along b": 2.75, "at 40° from a": 3.01, "at 20° from c": 3.05}, "birefringence_at_long_wavelengths": 0.1, "birefringence_at_589_nm": 0.302, "abbe_number": null, "onset_of_direct_absorption_at_1_per_μm_eV": 2.25, "onset_above_band_gap_eV": 0.4, "onset_of_direct_absorption_at_10_per_μm_eV": 2.32, "direct_absorption_at_589_nm_per_μm": 0.034, "efficiency_of_an_ideal_solar_cell_0.5_μm_thick_by_direct_absorption_percent": 14.2}, "ground_state": {"method": "r²SCAN", "program": "dft", "energy_above_hull_meV_per_atom": 39, "magnetic_order": "none"}, "notes_on_the_results": {"notes": ["Every transition is moved up by 0.53 eV, which makes the least direct gap 2.02 eV, as in HSE06. The band gap in HSE06 is 1.85 eV, and without phonons nothing is absorbed between the two.", "The transition across r²SCAN's least direct gap, at the zone-boundary point k = (1, 0, 0), is forbidden or nearly so: its Kane energy 2|p|²/m is under 0.01 eV. The first transition at that point whose mean Kane energy is 1 eV or more lies 0.34 eV higher.", "The polarisations' onsets lie close together: their spread, from where one reaches 1 per μm to where all do, is 0.04 eV.", "Up to 9 eV, the mean ε₂, smoothed by 0.1 eV, has peaks of 8.7 at 2.5 eV, 3.1 at 3.9 eV, 3.2 at 5.0 eV and 6.5 at 6.5 eV.", "Light of 589 nm lies above the direct gap, so the index there is the real part of a complex one, which we haven't tested and which can change fast with the wavelength. The mean index doesn't rise from 656 nm to 486, where it is 2.71 and 2.32, so it has no Abbe number.", "Sunlight (AM1.5G) offers 18.3 mA/cm² above the band gap of 1.85 eV, of which a film 500 nm thick on a mirror, with no reflection at its front, absorbs 10.1 by direct transitions. With only the radiative loss of a perfect absorber with that gap, a film's efficiency would be 14.2%.", "Spin–orbit coupling, which is left out, narrows the least direct gap by 0.10 eV, and may move the onsets by as much.", "The remaining notes are on the crystal's structure and ground state.", "Another structure of this formula, one from OQMD in space group R3, lies 39 meV per atom below the crystal."]}, "run_times": {"this_property": ["HSE06 single point with band energies (20 atoms, 64 k-points, bands at 3 k-points): 29 s on 16 vCPUs (AMD EPYC).", "r²SCAN single point with independent-particle optics (20 atoms, 64 k-points, 168 bands, k·p interpolation between the k-points): 73 s on 4 vCPUs (AMD EPYC).", "r²SCAN single point with independent-particle optics (20 atoms, 64 k-points, 1 k-point for the optics, 47 empty bands): 18 s on 4 vCPUs (AMD EPYC).", "Together these used 14 vCPU-minutes."]}}